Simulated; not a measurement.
{"formula": "C3H6N4O3", "space_group": "C2/c", "property": "effective masses", "method": {"name": "r²SCAN+rVV10 without spin–orbit coupling or phonons, as the bare bands' conductivity masses, averaged over each edge's carriers at 300 K", "program": "The DFT code and BoltzTraP2 26.3.1"}, "notes": ["A carrier's mass is the harmonic mean over directions.", "The distance to the next band is the least at one k-point, among the states within 0.1 eV of the edge.", "A density-of-states mass gives the effective density of states at 300 K, and can lie under the conductivity mass where a band isn't parabolic.", "Values are capped at 50 mₑ. A heavier mass is only rough, and the interpolation's noise can make it far too light.", "Coordinates of k are in the reciprocal axes of the conventional cell.", "The remaining notes are on the crystal's structure and ground state.", "In a crystal of molecules, the gap in r²SCAN+rVV10 was typically 35 to 45% narrower than by G₀W₀ in our tests."], "structure": {"cell": {"a": 7.021, "b": 7.061, "c": 20.921, "beta": 92.83}, "sites": [["C", "8f", 0.0068, 0.2005, 0.1256], ["C", "8f", 0.0907, 0.0877, 0.9373], ["C", "8f", 0.168, 0.4141, 0.2054], ["H", "8f", 0.0256, 0.4289, 0.6354], ["H", "8f", 0.1442, 0.057, 0.6216], ["H", "8f", 0.1356, 0.3041, 0.7005], ["H", "8f", 0.1799, 0.4197, 0.0015], ["H", "8f", 0.1889, 0.1267, 0.2018], ["H", "8f", 0.2707, 0.1341, 0.4574], ["O", "8f", 0.0498, 0.2573, 0.9448], ["O", "8f", 0.1068, 0.3137, 0.3992], ["O", "8f", 0.2334, 0.0869, 0.7432], ["N", "8f", 0.0241, 0.0145, 0.1069], ["N", "8f", 0.1, 0.4285, 0.6782], ["N", "8f", 0.1327, 0.2408, 0.1763], ["N", "8f", 0.2351, 0.0008, 0.9679]], "relaxed_in": "r²SCAN+rVV10", "starting_structure": "a measured one from the Crystallography Open Database"}, "values": {"electron_mass_mₑ": 6.0, "electron_masses_by_direction_mₑ": {"along b": 4.0, "at 11° from the normal to the bc plane": 5.4, "at 11° from c": 15}, "electron_density_of_states_mass_mₑ": 6.0, "effective_density_of_conduction_states_at_300_K_per_cm3": 3.7e+20, "conduction_bottom_at": "zone-boundary point k = (0, 1, 0)", "distance_to_the_next_conduction_band_eV": 0.0, "hole_mass_mₑ": 13, "hole_masses_by_direction_mₑ": {"along b": 6.9, "at 2° from a": 12, "at 2° from the normal to the ab plane": "over 50"}, "hole_density_of_states_mass_mₑ": 11, "effective_density_of_valence_states_at_300_K_per_cm3": 8.9e+20, "valence_top_at": "zone-boundary point k = (0, 1, 0)", "distance_to_the_next_valence_band_eV": 0.0}, "ground_state": {"method": "r²SCAN+rVV10", "program": "dft", "energy_above_hull_meV_per_atom": 5, "magnetic_order": "none"}, "notes_on_the_results": {"notes": ["Holes, whose edge lies at the zone-boundary point k = (0, 1, 0): 6.92 mₑ along b, 11.5 at 2° from a and 120 at 2° from the normal to the ab plane, with a harmonic mean of 12.5. Their density-of-states mass, with all bands and valleys, is 10.8 mₑ. Two bands meet at the edge, to within 5 meV.", "The remaining notes are on the crystal's structure and ground state.", "Its volume ends 7% smaller than in the measured structure from which it began. The calculation leaves out thermal and zero-point expansion."], "on_the_method": {"known_error": "We have no test on crystals of molecules or on bands as narrow as its electrons' and holes', whose masses depend strongly on the functional, and whose real carriers often hop as small polarons."}}, "run_times": {"this_property": ["r²SCAN+rVV10 single point with band energies, 6 runs (64 atoms, 25 k-points): from 5 s (bands at 2 k-points) to 1.8 min (bands at 320 k-points) on 16 vCPUs, summing to 4.7 min.", "BoltzTraP2, band interpolation and Boltzmann transport (64 atoms, 12 bands, 249 irreducible k-points): 6 s on 4 vCPUs (AMD EPYC).", "Together these used 76 vCPU-minutes."]}}